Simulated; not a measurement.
{"formula": "ScZr2Sb", "space_group": "Cmcm", "property": "plasma frequency and Fermi velocity", "method": {"name": "r²SCAN", "program": "The DFT code and BoltzTraP2 26.3.1", "known_error": "In our tests on 28 metals, its plasma frequencies missed the measured ones by 13% in the median and were mostly too high, most of all in the magnets Fe and FeSn, at 1.7 and 2.6 times the measured."}, "notes": ["BoltzTraP2 interpolated the bands from 1347 irreducible k-points. The sums over the Fermi surface are at 300 K, without spin–orbit coupling. The plasma frequency is Drude's, unscreened. All electrons are taken to have one mean free path λ, which isn't calculated. Correlations that make electrons heavier are left out."], "values": {"plasma_frequency_eV": 2.62, "rms_fermi_velocity_1e5_m_per_s": 2.61, "resistivity_times_mean_free_path_1e-16_ohm_m2": 20.5, "lowest_plasma_frequency_eV": 2.21, "highest_plasma_frequency_eV": 2.91, "resistivity_times_mean_free_path_along_best_axis_1e-16_ohm_m2": 16.7, "resistivity_times_mean_free_path_along_worst_axis_1e-16_ohm_m2": 28.7}, "structure": {"cell": {"a": 4.257, "b": 20.637, "c": 4.276}, "sites": [["Sc", "4c", 0, 0.1912, 0.25], ["Zr", "4c", 0, 0.5569, 0.25], ["Zr", "4c", 0, 0.943, 0.25], ["Sb", "4c", 0, 0.3323, 0.25]], "relaxed_in": "r²SCAN", "starting_structure": "a calculated one from the Alexandria database"}, "ground_state": {"method": "r²SCAN", "program": "dft", "energy_above_hull_meV_per_atom": 0, "magnetic_order": "none"}, "notes_on_the_results": {"notes": ["The plasma frequency is 2.91 eV along c, 2.68 along a and 2.21 along b, with a root mean square of 2.62. On their own k-mesh, these sums have 0.90 states per eV and atom at the Fermi level.", "The resistivity times λ is 16.7 × 10⁻¹⁶ Ω m² along c, 19.4 along a and 28.7 along b, with a harmonic mean of 20.5."]}, "run_times": {"this_property": ["r²SCAN single point with band energies (8 atoms, 270 k-points, bands at 85 k-points): 18 s on 4 vCPUs (AMD EPYC).", "r²SCAN single point with band energies, 6 runs (8 atoms, 270 k-points): from 10 s (bands at 224 k-points) to 28 s (bands at 1,347 k-points) on 16 vCPUs (AMD EPYC), summing to 1.7 min.", "BoltzTraP2, band interpolation and Boltzmann transport, 4 runs (8 atoms): from 3 s (7 bands, 85 irreducible k-points) to 14 s (8 bands, 1,347 irreducible k-points) on 4 vCPUs (AMD EPYC), summing to 26 s.", "Together these used 30 vCPU-minutes."]}}